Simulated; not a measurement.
{"formula": "CaZn2Ti8O19", "space_group": "P1", "property": "orbital make-up of the electronic states", "method": {"name": "r²SCAN, with Löwdin's projections of the states", "program": "our DFT code", "known_error": "In our tests on 61 crystals, our DFT code and VASP agreed within 0.05 eV on a centre and 1 point on a share nine times in ten, but another choice of orbitals often changes a share by 10 to 60% of itself, and typically moves a centre by 0.1 eV, or by 0.3 for an early metal's d and 0.7 for a metal's p."}, "notes": ["Our DFT code projects the states on free atoms' orbitals, made orthogonal by Löwdin's method, and our own script averages over energy, so counts and shares are approximate.", "A shell's centre is the mean energy of the middle 80% of its filled states, over all its element's atoms, and its marks are the means around their 10% and 90% points. Its count includes its share of the bonds, so a formally empty shell has one too.", "What a shell has below the lowest energy that is counted, as in the 2s bands of N, O and F, is left out, so its count can be short.", "In our tests against measurement (in arXiv:1505.05245 and arXiv:2007.11150), r²SCAN put the d states of Zn and Cd 1.6 to 3.2 eV too high.", "Energies are from the valence-band top, and states are counted down to −12 eV, or −17 for Zn 3d. A shell may have gaps between its marks, so its centre is a mean and needn't be a level. Weight in a distant band can pull a mark far out, and the centre too.", "The shares of the highest filled and the lowest empty state are means over any states that are degenerate with them. Those within 0.3 eV can differ, since a flatter band nearby can outweigh that state.", "The rest of the states lies in shells that aren't named, such as most elements' outer s, or in no orbital, as between the atoms. Most metals' empty p shells aren't projected on, so their neighbours' counts and shares take in part of that weight.", "The empty d shell of Ca is projected on for the shares, and not for the counts.", "The d shell of Ca is wide enough to take in part of the neighbours' states, so its weight in the filled states can be too high.", "The remaining notes are on the crystal's structure and ground state.", "In a wide-gap oxide of Ti, V, Nb, Ta, Mo or W, the gap in r²SCAN is typically 0 to 15% below the measured edge of absorption, by our tests."], "values": {"filled_shells": {"Zn 3d": {"electrons_per_atom": 9.9, "centre_eV": -4.09, "lower_mark_eV": -5.1, "upper_mark_eV": -1.8}, "Ti 3d": {"electrons_per_atom": 1.9, "centre_eV": -3.18, "lower_mark_eV": -4.7, "upper_mark_eV": -1.2}, "O 2p": {"electrons_per_atom": 5.0, "centre_eV": -2.37, "lower_mark_eV": -4.5, "upper_mark_eV": -0.6}}, "shares_within_0.3_eV_of_the_valence_band_top_percent": {"O 2p": 84, "Zn 3d": 10, "Ti 3d": 4, "the rest": 2}, "shares_within_0.3_eV_of_the_conduction_band_bottom_percent": {"Ti 3d": 89, "O 2p": 8, "the rest": 2}, "shares_of_the_highest_filled_state_percent": {"O 2p": 79, "Zn 3d": 16, "Ti 3d": 4, "the rest": 2}, "shares_of_the_lowest_empty_state_percent": {"Ti 3d": 88, "O 2p": 8, "Ca 3d": 1, "the rest": 3}}, "structure": {"cell": {"a": 9.198, "b": 9.218, "c": 9.22, "alpha": 68.43, "beta": 68.47, "gamma": 68.54}, "sites": [["Ca", "1a", 0.0214, 0.0212, 0.0043], ["Ca", "1a", 0.4948, 0.5029, 0.5041], ["Zn", "1a", 0.1279, 0.0126, 0.349], ["Zn", "1a", 0.3078, 0.3087, 0.3108], ["Zn", "1a", 0.688, 0.6895, 0.6941], ["Zn", "1a", 0.9843, 0.6532, 0.8707], ["Ti", "1a", 0.01, 0.3563, 0.1354], ["Ti", "1a", 0.0739, 0.6456, 0.4805], ["Ti", "1a", 0.1495, 0.3123, 0.715], ["Ti", "1a", 0.2712, 0.8506, 0.7001], ["Ti", "1a", 0.2958, 0.7227, 0.1546], ["Ti", "1a", 0.3441, 0.1343, 0.0215], ["Ti", "1a", 0.35, 0.5282, 0.927], ["Ti", "1a", 0.4698, 0.0751, 0.6487], ["Ti", "1a", 0.5141, 0.9208, 0.3674], ["Ti", "1a", 0.6383, 0.4721, 0.0826], ["Ti", "1a", 0.6522, 0.8651, 0.9869], ["Ti", "1a", 0.6971, 0.2791, 0.8544], ["Ti", "1a", 0.717, 0.1509, 0.3103], ["Ti", "1a", 0.8433, 0.711, 0.2836], ["Ti", "1a", 0.8732, 0.9822, 0.6533], ["Ti", "1a", 0.9157, 0.3588, 0.5295], ["O", "1a", 0.053, 0.8638, 0.7607], ["O", "1a", 0.0653, 0.7164, 0.2428], ["O", "1a", 0.0824, 0.5347, 0.6975], ["O", "1a", 0.1338, 0.385, 0.4883], ["O", "1a", 0.1429, 0.5052, 0.0011], ["O", "1a", 0.1525, 0.2361, 0.9424], ["O", "1a", 0.2141, 0.2167, 0.2092], ["O", "1a", 0.2374, 0.9418, 0.1369], ["O", "1a", 0.2407, 0.0655, 0.722], ["O", "1a", 0.2811, 0.7565, 0.936], ["O", "1a", 0.2903, 0.6387, 0.3753], ["O", "1a", 0.3009, 0.9157, 0.4676], ["O", "1a", 0.3593, 0.6264, 0.7114], ["O", "1a", 0.3729, 0.2934, 0.6334], ["O", "1a", 0.3881, 0.4858, 0.14], ["O", "1a", 0.4566, 0.2978, 0.9243], ["O", "1a", 0.4813, 0.0139, 0.8636], ["O", "1a", 0.4825, 0.135, 0.3925], ["O", "1a", 0.5093, 0.9885, 0.1431], ["O", "1a", 0.5129, 0.864, 0.6138], ["O", "1a", 0.5407, 0.7004, 0.0807], ["O", "1a", 0.6094, 0.5124, 0.8677], ["O", "1a", 0.6228, 0.7073, 0.372], ["O", "1a", 0.6273, 0.3724, 0.3], ["O", "1a", 0.6974, 0.0805, 0.5434], ["O", "1a", 0.7004, 0.3711, 0.632], ["O", "1a", 0.7069, 0.2401, 0.0724], ["O", "1a", 0.7553, 0.0598, 0.8478], ["O", "1a", 0.7584, 0.932, 0.2915], ["O", "1a", 0.7721, 0.796, 0.7899], ["O", "1a", 0.8347, 0.7693, 0.0679], ["O", "1a", 0.8544, 0.4768, 0.0198], ["O", "1a", 0.861, 0.6111, 0.5167], ["O", "1a", 0.9174, 0.4585, 0.3034], ["O", "1a", 0.9294, 0.2824, 0.7657], ["O", "1a", 0.9348, 0.1595, 0.2285], ["O", "1a", 0.976, 0.1462, 0.5221], ["O", "1a", 0.9977, 0.8526, 0.5]], "relaxed_in": "r²SCAN", "starting_structure": "a calculated one from the Materials Project"}, "ground_state": {"method": "r²SCAN", "program": "our DFT code", "energy_above_hull_meV_per_atom": 12, "magnetic_order": "none"}, "run_times": {"this_property": ["Our DFT code, r²SCAN single point with density of states, 2 runs (60 atoms, 3×3×3 k-mesh, 7×7×7 k-mesh for the density of states): 15 to 23 min each on 16 vCPUs.", "Of these, the runs added for the analysis of the shells (methods run: r²SCAN) used 4.1 vCPU-hours.", "Of these, the runs added for the analysis of the band edges (methods run: r²SCAN) used 6.2 vCPU-hours.", "A calculation may also rest on runs that weren't added for it."]}}